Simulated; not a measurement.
{"formula": "Rb2Gd2Te3S", "space_group": "P3m1", "property": "band gap", "method": {"name": "HSE06, without phonons or spin–orbit coupling, but for the values that name the coupling", "program": "dft", "known_error": "In our tests on 150 semiconductors to which it gave 1 to 4 eV, HSE06 missed the measured gap by 0.3 eV on average, and was up to about 1 eV too narrow in ionic ones."}, "notes": ["Whether the gap is direct is judged in the zone of the magnetic cell, which is twice as large as the crystal's primitive cell and folds its bands.", "That is with the moments along c, and is only an estimate, since a magnet's band edges may be other states in the two methods.", "The remaining notes are on the crystal's structure and ground state.", "r²SCAN+rVV10 can choose the wrong magnetic order, or give one to a crystal that really has none."], "caution": "The crystal's structure or ground state is in some doubt; see the notes after the results.", "structure": {"cell": {"a": 4.394, "c": 16.581}, "sites": [["Rb", "1a", 0, 0, 0], ["Rb", "1b", "1/3", "2/3", 0.4789], ["Gd", "1c", "2/3", "1/3", 0.2176], ["Gd", "1c", "2/3", "1/3", 0.7397], ["Te", "1a", 0, 0, 0.3262], ["Te", "1a", 0, 0, 0.6329], ["Te", "1b", "1/3", "2/3", 0.8469], ["S", "1b", "1/3", "2/3", 0.1374]], "relaxed_in": "r²SCAN+rVV10", "starting_structure": "a calculated one from the Open Quantum Materials Database"}, "values": {"band_gap_eV": 1.82, "gap_type": "direct", "least_direct_gap_eV": 1.82, "band_gap_with_spin_orbit_eV": 1.56}, "ground_state": {"method": "r²SCAN+rVV10", "program": "dft", "energy_above_hull_meV_per_atom": 30, "band_gap_eV": 1.49, "band_gap_with_spin_orbit_eV": 1.23, "magnetic_order": "antiferromagnetic", "kind_of_order_is_decided_in_this_method": false}, "notes_on_the_results": {"notes": ["The gap with spin–orbit coupling is HSE06's, less the 0.26 eV that the coupling takes from the gap in r²SCAN+rVV10 on this structure.", "The remaining notes are on the crystal's structure and ground state.", "The magnetic order is undecided, since the lowest states are too close to rank with confidence.", "The gap depends on the order: in r²SCAN+rVV10 and on the same k-points, another state, with a net moment of 7.0 μB per formula unit, has a gap that is 0.28 eV narrower."]}, "run_times": {"this_property": ["HSE06 single point with band energies (16 atoms, 18 k-points, bands at 9 k-points, spin-polarised): 6.3 min on 16 vCPUs (Intel Xeon).", "PBEsol+U single point (16 atoms, 6 k-points, spin-polarised): 17 s on 4 vCPUs (Intel Xeon).", "HSE06 single point (16 atoms, 18 k-points, spin-polarised): 81 s on 16 vCPUs (Intel Xeon).", "Together these used 2.1 vCPU-hours."]}}